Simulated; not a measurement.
{"formula": "CaCuO2", "space_group": "Cmmm", "property": "surface energy and band edges", "of": {"face": "(1 3 0)", "terminations": ["O, with Cu at 0.40 Å beneath it as cut", "Cu, with O at 0.34 Å beneath it as cut"]}, "method": {"name": "r²SCAN on a slab", "program": "dft"}, "notes": ["The cut breaks 19.5 Ca–O (2.43 to 2.55 Å) and 9.7 Cu–O (1.95 Å) bonds per nm², for the two new faces together.", "The slab's two sides differ, so its energy and stress are their means, and any pair of numbers is in the order of the terminations.", "The slab is bare and stoichiometric. A learned potential (PET-OMat) chose its cut and starting positions, from which r²SCAN relaxed it, with its middle held.", "The remaining notes are on the crystal's structure and ground state.", "The crystal's relaxation began in space group P2_12_12 with 16 atoms in the primitive cell, and ended within 0.03 Å of the higher symmetry of space group Cmmm.", "A real form can lie above another if it is made at high pressure or temperature. DFT can also misrank two forms, as r²SCAN puts rutile above anatase, and hcp Co above bcc.", "r²SCAN can choose the wrong magnetic order, or give one to a crystal that really has none."], "caution": "Some of these results are doubtful; see the notes after them.", "structure": {"cell": {"a": 5.408, "b": 11.029, "c": 3.143}, "sites": [["Ca", "4i", 0, 0.1357, 0], ["Cu", "4j", 0, 0.3775, 0.5], ["O", "4f", 0.25, 0.25, 0.5], ["O", "4h", 0.2461, 0, 0.5]], "relaxed_in": "r²SCAN", "starting_structure": "a calculated one from the Materials Project", "slab": {"atoms": 192, "thickness_A": 18.2, "surface_cell": {"a": 6.29, "b": 19.62, "gamma": 90.0}}}, "values": {"mean_surface_energy_J_per_m2": null, "ionisation_energy_eV": null, "electron_affinity_eV": null}, "ground_state": {"method": "r²SCAN", "program": "dft", "energy_above_hull_meV_per_atom": 57, "magnetic_order": "antiferromagnetic"}, "notes_on_the_results": {"notes": ["The slab, or the cell that it's set against, may not have kept the crystal's state of spins and orbitals, since the slab has under a quarter of that cell's gap. So its figures are unreliable, and none is given as a value.", "The remaining notes are on the crystal's structure and ground state.", "Another structure of this formula, one from the Materials Project in space group P4/mmm, lies 49 meV per atom below the crystal.", "Without a U, the gap in r²SCAN of a compound with moments on an open d shell can be several times too narrow."], "on_the_method": {"known_error": "None applies, since it gives no value."}}, "run_times": {"this_property": ["The learned potential PET-OMat, first guess at the structure, which DFT may not use (32 atoms): 9 s on 4 vCPUs (Intel Xeon).", "The learned potential PET-OMat, screening and relaxations of candidate slabs, 6 runs: from 7 s (at most 96 atoms) to 6.9 min (at most 96 atoms, 8 faces) on 16 vCPUs, summing to 18 min.", "r²SCAN single point, 6 runs (spin-polarised, cell with vacuum): from 4.2 min (192 atoms, 9 k-points) to 25 min (192 atoms, 27 k-points) on 32 vCPUs, summing to 69 min.", "r²SCAN single point, 10 runs (spin-polarised): from 17 s (32 atoms, 108 k-points) to 4.4 min (192 atoms, 9 k-points, cell with vacuum) on 16 vCPUs (AMD EPYC), summing to 14 min.", "r²SCAN relaxation in a fixed cell, 7 runs (spin-polarised, cell with vacuum): from 45 s (64 atoms, 10 k-points, 5 steps) to 11 min (128 atoms, 8 k-points, 6 steps) on 16 vCPUs (AMD EPYC), summing to 37 min.", "r²SCAN relaxation in a fixed cell, 2 runs (12 k-points, spin-polarised, cell with vacuum, 5 steps): 6.5 min (128 atoms) and 12 min (192 atoms) on 32 vCPUs (AMD EPYC).", "r²SCAN single point with band energies, 2 runs (192 atoms, spin-polarised, cell with vacuum): 14 min (9 k-points, bands at 14 k-points) and 44 min (27 k-points, bands at 10 k-points) on 32 vCPUs.", "r²SCAN single point with band energies, 2 runs (spin-polarised, cell with vacuum): 3.4 min (96 atoms, 18 k-points, bands at 18 k-points) and 12 min (192 atoms, 9 k-points, bands at 14 k-points) on 16 vCPUs (AMD EPYC).", "r²SCAN single point with band energies, 2 runs (16 atoms, bands at 1 k-point, spin-polarised): 10 s (48 k-points) and 16 s (135 k-points) on 4 vCPUs (AMD EPYC).", "HSE06 single point with band energies (16 atoms, 48 k-points, bands at 6 k-points, spin-polarised): 42 s on 16 vCPUs (AMD EPYC).", "HSE06 single point, unfinished (64 atoms, 6 k-points, spin-polarised, cell with vacuum): 13 h on 16 vCPUs (AMD EPYC).", "r²SCAN relaxation in a fixed cell, unfinished (128 atoms, 8 k-points, spin-polarised, cell with vacuum): 11 h on 16 vCPUs (AMD EPYC).", "Together these used 472 vCPU-hours.", "These runs were for 5 cuts of its faces together."]}}